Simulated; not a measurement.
{"material": "amorphous Ta₆₁Si₃₉ oxide", "family": "amorphous high-κ oxides", "design": {"base": "Ta", "second": "Si", "second_percent": 39, "third": null, "third_percent": 0, "fourth": null, "fourth_percent": 0, "nitrogen": 0}, "nominal_atomic_percent": {"O": 69.74, "Si": 11.8, "Ta": 18.46}, "method": "One cell of this glass, which learned potentials quenched from the melt and DFT then relaxed. One cell's values scatter about the glass's. Springs kept the hot anions from pairing. So fast a quench leaves more disorder than a real glass has, and the composition may really crystallise or unmix. VASP then calculated the cells in r²SCAN+rVV10 at one k-point, without spin. A cell counts as relaxed if no force is over 0.15 eV/Å. A learned potential proposes how the ions follow a strain or a field, and directions in which it slides are pinned. That can leave one cell's modulus a fifth too high. The moduli are Voigt's averages, an upper bound. Neighbours are counted within 1.32 times the cation's usual distance to its three nearest anions, and their means are over the cations. The mean bond length averages each kind of bond's median. The formation energy is from the elements' crystals and molecules, whose runs had their own cutoff and k-meshes, with no correction. The electrons' responses are plain r²SCAN's. The spectrum is of independent electrons on a finer mesh, with the empty bands raised by HSE06's shift. Tauc's line is fitted where α is 30,000 to 200,000 per cm, and no gap is given where it ends well below the cells' lowest transitions. The index is at 633 nm, from ε∞ in a finite field, with that spectrum's dispersion.", "check_against_measurements": {"summary": "Against measurements on dense films and bulk glasses of oxides and oxynitrides, this method's mean error, and its root-mean-square error in a change, were: density 1% low and 5% (45 cases); Young's modulus 18% low and 21% (29 cases); index 1% high and 3% (34 cases); dielectric constant κ 3% low and 37% (76 cases); Tauc gap 13% low and 23% (31 cases, and 1 with no value). Over amorphous materials of all sorts, they were 1% high and 2% for 50 bond lengths, and 1% high and 13% for 53 coordination numbers. No formation energy or thermal conductivity was compared.", "properties": {"density": {"bar": "met", "least_change_taken_as_resolved": "12%"}, "Young's modulus": {"bar": "missed, with an error in a change of 21% (23% among films), against a bar of 11% and 64% for predicting no change", "least_change_taken_as_resolved": "26%"}, "refractive index": {"bar": "missed, with an error in a change of 4.1% among films, against a bar of 3.5% and 19% for predicting no change", "least_change_taken_as_resolved": "7%"}, "dielectric constant κ": {"bar": "missed, with an error in a change of 37% (45% among films), against a bar of 15% and 90% for predicting no change", "least_change_taken_as_resolved": "57%"}, "Tauc gap": {"bar": "missed, with an error in a change of 23%, against a bar of 9% and 39% for predicting no change", "least_change_taken_as_resolved": "26%"}, "mean bond length": {"bar": "missed, with an error in a change of 2.7% among films, against a bar of 2% and 22% for predicting no change", "least_change_taken_as_resolved": "4%"}, "mean coordination number": {"bar": "missed, with an error in a change of 13% (15% among films), against a bar of 10% and 69% for predicting no change", "least_change_taken_as_resolved": "17%"}}}, "atoms_in_the_cell": {"O": 67, "Si": 11, "Ta": 18}, "density_g_per_cm3": 5.411, "youngs_modulus_gpa": 76.508, "mean_coordination": 4.966, "mean_bond_length_angstrom": 1.849, "formation_energy_ev_per_atom": -2.968, "static_dielectric_constant": 11.014, "refractive_index": 1.852, "tauc_gap_ev": 4.921, "bulk_modulus_gpa": 44.205, "shear_modulus_gpa": 31.575, "electronic_dielectric_constant": 3.314, "hse06_gap_between_levels_at_gamma_ev": 4.26, "failures": [], "structure_from_the_learned_potential": {"cubic_cell_side_angstrom": 11.27, "positions_angstrom": {"O": [[0.209, 3.814, 1.851], [8.614, 5.179, 9.575], [6.714, 3.052, 4.36], [0.165, 6.347, 7.94], [3.886, 5.782, 7.619], [11.24, 6.123, 10.618], [6.004, 6.91, 5.78], [3.849, 2.968, 7.078], [9.674, 4.344, 7.284], [2.763, 10.404, 9.73], [8.757, 10.798, 8.719], [1.139, 4.511, 6.648], [9.209, 4.951, 1.051], [6.687, 10.412, 6.782], [4.437, 10.919, 5.277], [0.795, 10.248, 6.783], [1.394, 8.168, 0.47], [7.73, 5.405, 4.074], [7.869, 11.267, 3.622], [10.767, 0.111, 4.129], [1.815, 9.216, 2.907], [2.016, 5.533, 0.874], [4.465, 3.92, 2.594], [0.1, 10.085, 1.188], [2.711, 0.395, 3.409], [0.193, 1.996, 6.971], [5.717, 2.638, 0.551], [2.163, 7.613, 7.198], [2.128, 1.213, 5.734], [0.41, 8.945, 9.392], [8.691, 2.023, 8.4], [8.984, 10.423, 0.073], [4.338, 9.85, 2.504], [2.459, 10.88, 0.897], [5.303, 6.494, 3.042], [9.548, 2.388, 11.169], [2.117, 4.885, 3.397], [4.424, 0.035, 7.827], [8.031, 7.585, 10.803], [7.261, 0.958, 10.475], [10.532, 6.07, 5.462], [6.54, 3.211, 9.413], [2.37, 6.647, 9.832], [9.689, 1.188, 2.142], [6.559, 1.711, 6.784], [6.812, 4.29, 6.977], [10.021, 7.766, 0.952], [6.789, 9.914, 1.357], [3.316, 7.011, 4.785], [9.524, 3.414, 3.717], [4.39, 2.14, 4.721], [7.642, 7.599, 2.272], [5.442, 0.929, 2.715], [0.318, 6.545, 2.472], [6.236, 8.993, 4.198], [4.525, 8.897, 6.977], [4.626, 1.256, 10.012], [9.5, 9.623, 2.581], [8.52, 7.779, 4.895], [11.175, 0.235, 10.23], [9.487, 0.355, 6.225], [7.648, 3.367, 2.176], [2.336, 1.368, 8.666], [11.019, 8.383, 4.258], [4.647, 4.734, 5.247], [10.202, 8.325, 6.745], [2.016, 3.974, 8.898]], "Si": [[2.826, 10.384, 2.383], [10.905, 5.231, 6.783], [8.004, 3.891, 3.759], [3.43, 0.852, 4.764], [10.042, 7.616, 5.266], [5.062, 10.382, 6.694], [1.427, 6.671, 11.157], [6.035, 1.99, 10.367], [1.097, 5.163, 2.188], [3.569, 0.386, 9.147], [9.419, 11.183, 3.13]], "Ta": [[5.802, 2.689, 2.393], [6.111, 10.396, 2.986], [1.991, 2.688, 7.434], [8.344, 8.803, 0.964], [6.948, 7.183, 3.987], [4.298, 7.158, 6.339], [8.038, 3.847, 8.334], [9.745, 3.061, 1.688], [5.484, 3.105, 6.068], [2.114, 5.741, 8.24], [7.998, 0.448, 7.294], [0.567, 8.517, 7.637], [0.125, 8.507, 2.356], [3.928, 5.44, 3.714], [9.395, 6.191, 11.018], [1.129, 10.187, 10.903], [0.134, 0.463, 5.875], [9.21, 0.631, 10.289]]}}, "structure_relaxed_by_dft": {"cubic_cell_side_angstrom": 11.248, "positions_angstrom": {"O": [[0.202, 3.811, 1.84], [8.601, 5.142, 9.555], [6.703, 3.058, 4.365], [0.162, 6.333, 7.932], [3.893, 5.752, 7.619], [11.229, 6.078, 10.616], [5.988, 6.904, 5.767], [3.858, 2.936, 7.06], [9.654, 4.314, 7.265], [2.766, 10.357, 9.714], [8.729, 10.76, 8.707], [1.139, 4.49, 6.641], [9.173, 4.951, 1.068], [6.684, 10.394, 6.752], [4.467, 10.95, 5.252], [0.823, 10.208, 6.745], [1.384, 8.155, 0.468], [7.713, 5.395, 4.03], [7.854, 0.008, 3.633], [10.754, 0.11, 4.093], [1.805, 9.197, 2.906], [2.029, 5.549, 0.929], [4.438, 3.958, 2.556], [0.091, 10.082, 1.188], [2.704, 0.401, 3.401], [0.199, 1.968, 6.967], [5.706, 2.643, 0.582], [2.174, 7.577, 7.179], [2.152, 1.226, 5.724], [0.395, 8.926, 9.375], [8.698, 2.0, 8.399], [8.975, 10.409, 0.071], [4.328, 9.815, 2.507], [2.454, 10.856, 0.895], [5.273, 6.511, 3.029], [9.535, 2.419, 11.122], [2.071, 4.868, 3.442], [4.423, 0.037, 7.814], [8.013, 7.571, 10.767], [7.263, 0.966, 10.484], [10.508, 6.063, 5.458], [6.519, 3.192, 9.396], [2.381, 6.618, 9.829], [9.651, 1.177, 2.101], [6.581, 1.735, 6.763], [6.786, 4.328, 6.969], [10.006, 7.756, 0.931], [6.766, 9.912, 1.337], [3.29, 7.023, 4.758], [9.524, 3.391, 3.72], [4.394, 2.193, 4.647], [7.618, 7.597, 2.263], [5.415, 0.917, 2.69], [0.275, 6.53, 2.485], [6.22, 8.987, 4.208], [4.497, 8.891, 6.923], [4.629, 1.231, 10.02], [9.472, 9.602, 2.572], [8.49, 7.766, 4.889], [11.157, 0.24, 10.202], [9.517, 0.321, 6.217], [7.639, 3.329, 2.182], [2.34, 1.348, 8.673], [10.991, 8.385, 4.266], [4.624, 4.753, 5.238], [10.165, 8.313, 6.752], [2.028, 3.946, 8.892]], "Si": [[2.821, 10.363, 2.384], [10.884, 5.215, 6.774], [8.007, 3.874, 3.756], [3.448, 0.891, 4.734], [10.011, 7.61, 5.269], [5.06, 10.371, 6.668], [1.431, 6.647, 11.144], [6.024, 1.985, 10.382], [1.073, 5.154, 2.214], [3.576, 0.368, 9.145], [9.399, 11.171, 3.113]], "Ta": [[5.765, 2.694, 2.435], [6.103, 10.38, 2.979], [1.982, 2.66, 7.434], [8.323, 8.796, 0.947], [6.918, 7.17, 3.977], [4.269, 7.136, 6.321], [8.015, 3.826, 8.319], [9.711, 3.06, 1.664], [5.483, 3.131, 6.071], [2.118, 5.713, 8.228], [8.009, 0.431, 7.267], [0.567, 8.485, 7.62], [0.108, 8.5, 2.359], [3.895, 5.445, 3.693], [9.374, 6.18, 10.994], [1.129, 10.15, 10.882], [0.175, 0.451, 5.831], [9.207, 0.64, 10.255]]}}, "run_times": ["melt and quench on the learned potential PET-MAD-S 1.6 (with VASP's single points, to correct its pressure), 6 runs (96 to 99 atoms): 4,635 to 9,447 s each on 4 vCPUs (AMD EPYC).", "r²SCAN+rVV10 relaxation in VASP, 6 runs (96 to 99 atoms): 277 to 2,237 s each on 16 vCPUs (AMD EPYC, Intel Xeon).", "r²SCAN response to a field in VASP, 4 runs (96 to 99 atoms): 1,302 to 2,199 s each on 16 vCPUs (AMD EPYC, Intel Xeon).", "r²SCAN+rVV10 force constants in VASP, 4 runs (96 to 99 atoms): 519 to 772 s each on 16 vCPUs (AMD EPYC, Intel Xeon).", "r²SCAN+rVV10 elastic constants in VASP, 6 runs (96 to 99 atoms): 860 to 1,251 s each on 16 vCPUs (AMD EPYC, Intel Xeon).", "HSE06 levels in VASP, 4 runs (96 to 99 atoms): 177 to 342 s each on 16 vCPUs (AMD EPYC, Intel Xeon).", "r²SCAN optical spectrum in VASP, 4 runs (96 to 99 atoms): 544 to 957 s each on 16 vCPUs (AMD EPYC, Intel Xeon).", "r²SCAN response to a field in VASP (again, by damped steps, as the Born charges had missed their sum rule), 2 runs (96 to 99 atoms): 2,467 to 2,967 s each on 16 vCPUs (Intel Xeon)."]}